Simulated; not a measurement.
{"formula": "BaWO4", "space_group": "I4_1/amd", "property": "lattice thermal conductivity", "of": {"temperature_K": 600}, "method": {"name": "the phonons' Boltzmann equation by relaxation times, with three-phonon and isotope scattering, and wave-like tunnelling between branches, on forces from r²SCAN", "program": "The DFT code and phono3py 4.13, with our own scripts for the force constants", "known_error": "In our tests near 300 K, some in PBEsol, crystals that were too anharmonic for this method or had imaginary modes came out at 0.3 to 4 times the measured value."}, "notes": ["The crystal is taken as perfectly ordered, and any mixing of its elements on one kind of site, as in a solid solution, would usually lower the conductivity, and greatly if their masses differ widely.", "Wavevectors q are in the reciprocal axes of the conventional cell.", "The values leave out spin–orbit coupling.", "The remaining notes are on the crystal's structure and ground state.", "In a wide-gap oxide of Ti, V, Nb, Ta, Mo or W, the gap in r²SCAN is typically 0 to 15% below the measured edge of absorption, by our tests."], "caution": "Some of these results are doubtful; see the notes after them.", "structure": {"origin_choice": 2, "cell": {"a": 8.028, "c": 7.179}, "sites": [["Ba", "4a", 0, 0.75, 0.125], ["W", "4b", 0, 0.25, 0.375], ["O", "16h", 0, 0.0748, 0.2231]], "relaxed_in": "r²SCAN", "starting_structure": "a calculated one from the Materials Project"}, "values": {"conductivity_W_per_m_K": null}, "ground_state": {"method": "r²SCAN", "program": "dft", "energy_above_hull_meV_per_atom": 42, "magnetic_order": "none"}, "notes_on_the_results": {"notes": ["The conductivity isn't settled, since the fitted force constants give imaginary phonons, among them a long sound wave of 0.9i cm⁻¹ at q = (1/5, 0, 0) (in the Brillouin zone of I4_1/amd), moving the atoms mostly perpendicular to c, with 47% of its kinetic energy on W, 36% on Ba and 17% on O, which may be the fit's error or a real instability.", "With the imaginary modes simply left out, phono3py gives 1.5 W/(m K) at 600 K, as a mean over directions, with principal values from 1.3 to 1.9. That is by relaxation times and tunnelling, and without four-phonon scattering. It may be far off, and counts as no value. In our test in DFT, five real crystals with modes of up to 110i cm⁻¹ came out at 0.3 to 1.9 times their measured conductivities.", "A separate calculation of its harmonic spectrum, by frozen waves, found no imaginary mode at its own wavevectors.", "The remaining notes are on the crystal's structure and ground state.", "The crystal lies 42 meV per atom above another structure of this formula, one from the Materials Project in space group I4_1/a."]}, "run_times": {"this_property": ["Drawing of randomly displaced supercells: 1 s on 4 vCPUs (AMD EPYC).", "r²SCAN single point, 44 runs: from 7 s to 16 s (both of those: 60 atoms, 4 k-points) on 16 vCPUs, summing to 7.5 min.", "r²SCAN single point, 36 runs: from 13 s (36 atoms, 4 k-points) to 25 s (36 atoms, 2×2×2 k-mesh) on 4 vCPUs (AMD EPYC), summing to 12 min.", "r²SCAN DFPT permittivity and Born charges with their ground state (12 atoms, 45 k-points, further k-points of its own for the field's response): 7 s on 16 vCPUs (AMD EPYC).", "phono3py, harmonic phonons, after a fit of force constants to given forces (12 atoms, 686 q-points): 22 s on 16 vCPUs (AMD EPYC).", "phono3py, phonon Boltzmann transport by relaxation times with three-phonon scattering, after a fit of force constants to given forces (12 atoms, 686 q-points): 80 s on 16 vCPUs (AMD EPYC).", "Together these used 3.3 vCPU-hours."]}}